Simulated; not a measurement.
{"formula": "BaSr2Ag4", "space_group": "Immm", "property": "barrier to an atom's migration", "of": {"atom": "Ag", "mechanism": "vacancy", "path": "the easiest that leads in all three directions"}, "method": {"name": "r²SCAN in a supercell, on paths from nudged elastic bands in the learned potential PET-MAD", "program": "The DFT code, with UPET 0.3.1 and ASE 3.30 for the paths", "known_error": ""}, "notes": ["The barrier is the least energy, above the lowest form of one isolated vacancy, at which the hops that were found join into one network in three directions. The energy to make the vacancy, its binding to other defects, and zero-point motion are left out.", "The supercell has 63 atoms and repeats every 13.3 Å, with the crystal's lattice held. The vacancy is neutral, since the crystal is a metal.", "The potential's own figures and the size corrections come from structures that the learned potential PET-MAD relaxed and DFT didn't. The potential was trained on r²SCAN.", "Each energy has its own size correction, for the strain between the defect and its periodic copies, which the potential finds in a cell of 315 atoms.", "An element's sites are numbered in the order in which the structure lists them.", "The search follows a limited number of forms and hops, and can miss a lower path.", "Fixed settings of the search for hops, unless a run says otherwise: BFGS relaxes the defect's forms to 0.015 eV/Å or for 150 steps, whichever comes first. Each hop is first relaxed halfway along, in up to 5 of the roomiest ways past the atoms in between. Only hops that may bear on a barrier, and a few more, get a band, by one of those ways. Another way gets one only if its middle lies below that band's top, so a lower way can be missed. A band starts with 5 to 9 images between its ends, and has springs of 1 eV/Å² and the improved tangent. FIRE moves it to 0.3 eV/Å or for 25 steps, and then, with its top image climbing and looser limits for the others, to 0.04 eV/Å or for 80 steps. A band that passes a resting place is split there. A top image that hasn't settled is then moved on its own, by BFGS. A hop is given up if its ends relax to other places, if over 0.12 eV/Å is left on its top image, or if an atom jumps over 2.2 Å between images. In a larger cell BFGS relaxes each form and saddle to 0.01 eV/Å or for 110 steps, with a saddle kept from moving along its unstable mode, or along its band if none is found. It counts as lost there if its fastest atom's distance to one of its 4 nearest neighbours changes by over 0.3 Å. Any band still running 120 minutes into the search is stopped, and so is any relaxation at 180 minutes.", "Fixed settings of the denser bands in PET-MAD: up to 12 hops that still have no saddle, and may decide the easiest path or the barrier that was asked for, get such bands from two starts, and keep the lower. Those have 7 to 35 images between their ends, whatever number the run has set, and springs of 5 eV/Å². FIRE moves them whole for up to 250 steps, and only then do their top images climb, by BFGS. They are given up 220 minutes into the search, and in this potential the search's other two limits on time are 180 minutes longer than usual.", "Fixed settings of DFT's correction of a hop: it takes up to 10 quasi-Newton steps, which start from the potential's force constants and move no atom over 0.2 Å. They end once the next is predicted to change the energy by under 0.02 eV, or 0.06 after the last that is allowed, and that change is added. A saddle whose first forces reach 0.15 eV/Å (rms) is also tested by a step off it, if any step is left."], "values": {"barrier_in_all_three_directions_eV": 1.6, "hops_calculated_in_DFT": [{"between": "Ag2 and Ag2", "length_Å": 5.44, "saddle_above_the_lowest_form_eV": 1.6}], "energy_above_the_lowest_form_eV": {"Ag1": 0.0, "Ag2": 0.1}, "neighbours_of_the_moving_atom": {"at_the_limiting_saddle": "2 Ag at 2.83 to 2.92 Å and 4 Sr at 2.84 to 3.31 Å", "nearest_other_atom_there": "Ag at 3.69 Å", "nearest_Ag_there_had_they_not_moved": "2.99 to 3.09 Å", "nearest_Ag_when_it_is_on_its_lattice_site": "2 at 2.84 Å"}, "size_correction_in_the_barrier_eV": -0.03, "by_the_learned_potential_alone": {"barrier_in_all_three_directions_eV": 1.49, "energies_along_the_limiting_hop_without_size_correction_eV": [0.06, 0.45, 1.08, 1.37, 1.46, 1.49, 1.52, 1.36, 0.85, 0.32, 0.06], "limiting_hop_bows_by_Å": 1.7}}, "structure": {"cell": {"a": 4.429, "b": 4.747, "c": 20.601}, "sites": [["Ba", "2a", 0, 0, 0], ["Sr", "4j", 0.5, 0, 0.3145], ["Ag", "4i", 0, 0, 0.4319], ["Ag", "4j", 0.5, 0, 0.1442]], "relaxed_in": "r²SCAN", "starting_structure": "a calculated one from the Alexandria database"}, "ground_state": {"method": "r²SCAN", "program": "dft", "energy_above_hull_meV_per_atom": 6, "magnetic_order": "none"}, "notes_on_the_results": {"notes": ["As the potential relaxes it, without DFT, the vacancy is lowest at Ag1. It is 0.06 eV higher at Ag2.", "For the lowest vacancy and the other form, DFT's energy is that of a structure which the potential relaxed and DFT didn't, since DFT's forces on it were already small. The path also needs 2 other kinds of hop, with lower saddles, which this calculation left to the potential. Only hops between Ag's own sites were tried, though in an alloy a path through another element's may be lower.", "On the potential's vacancy and saddle, r²SCAN found forces of 0.03 eV/Å (rms). Relaxing the saddle in r²SCAN moved atoms by up to 0.16 Å. That took 1 step for the saddle.", "Of 11 candidate hops, the potential has a finished band for 9. With no correction for the cell's size, it has the limiting hop's top at 1.52 eV. The lowest hops that this calculation left to the potential are one from Ag1 to Ag1, of 2.81 Å along c, with its top at 0.50 eV; one from Ag1 to Ag2, of 2.84 Å in the bc plane, at 0.57 eV; one from Ag2 to Ag2, of 4.43 Å along a, at 1.30 eV. Those with no finished band include one from Ag1 to Ag1, of 5.51 Å in the bc plane, whose roughly relaxed middle lies at 1.90 eV.", "The easiest path, which crosses the crystal along b, takes 0.54 eV, by a calculation that rests partly on structures which only the potential relaxed.", "In the supercell the potential has 0.57 eV for the saddle that limits its own easiest path, and on the same structures, with no atom moved, a second potential, PET-OMat, has 0.53 eV."]}, "run_times": {"this_property": ["The learned potential PET-MAD, relaxations and nudged elastic bands for a vacancy's hops, then single points of the smaller cell in PET-OMat (62 atoms, at least 9 paths, minima and saddles relaxed again with 314 atoms): 3.9 min on 16 vCPUs (Intel Xeon).", "The learned potential PET-MAD, finite-difference Hessian to precondition DFT's steps, 3 runs (62 atoms): 39 to 47 s each on 4 vCPUs, summing to 2.2 min.", "r²SCAN single point, 4 runs (62 atoms, 32 k-points): 74 to 95 s each on 16 vCPUs (AMD EPYC), summing to 5.6 min.", "Together these used 2.7 vCPU-hours."]}}